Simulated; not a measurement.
{"formula": "Cu2MoO4", "space_group": "Fddd", "property": "point defect", "of": {"defect": "Nb on Mo's site"}, "method": {"name": "r²SCAN supercell at one k-point, searched from several starting structures in PBEsol, relaxed in VASP, given its energies by single points in our DFT code, corrected for its size, and set against HSE06's band edges", "program": "VASP 6.6.1 for the supercells' structures, with our DFT code for their energies, our DFT code for the band edges and the permittivity, and pydefect 0.10.1 for the correction", "known_error": "Twenty-four acceptors' levels were 0.26 eV from measured ones on average, and mostly too deep, and localised holes were up to 0.8 eV too deep; formation energies were 0.5 eV off for Schottky and Frenkel pairs, nearly all in halides, and a like calculation of neutral oxygen vacancies was 0.8 eV off. All those tests but the oxygen vacancies' had VASP's energies for the supercells, and not our DFT code's. The cells weren't relaxed again in our DFT code, which would usually change the energies only slightly."}, "notes": ["Charges from +1 to −1 were calculated, in a supercell of 70 atoms whose images lie 9.9 Å apart. There, at one mean-value k-point, away from Γ, VASP relaxed nine defect structures with PBEsol, and then, with r²SCAN, the best at each charge that the defect held. A relaxation stops, often at its first step in the second functional, once it is predicted to gain under 4 meV more in the first or 8 meV in the second, and that gain is counted. One that runs out of steps may have up to 50 meV left. The size correction (after Kumagai and Oba) uses a static permittivity of 7.4 to 9.7 by axis.", "Where Nb has a partly filled d or f shell, its levels are less sure, since r²SCAN misplaces such a shell.", "Only the nearest neighbours are listed, so longer bonds may be left out. In such a compound of Mo, HSE06's gap may be too wide as well as too narrow, and the levels' depths err with it. The edges' error also passes into the formation energies of charged states, and of those with a shallow or localised carrier.", "The remaining notes are on the crystal's structure and ground state.", "r²SCAN binds monovalent Cu in oxides too weakly against divalent Cu and the metal, by about 0.1 eV for each Cu atom in our test against measurement. So it makes Cu₂O unstable against CuO and Cu, though the real one is stable.", "r²SCAN puts Cu's and Ag's filled d levels too high, so such a compound's gap is typically 0.8 to 1.5 eV too narrow, and can close."], "caution": "Some of these results are doubtful; see the notes after them.", "structure": {"origin_choice": 2, "cell": {"a": 8.917, "b": 9.26, "c": 9.949}, "sites": [["Cu", "16g", 0.125, 0.125, 0.4927], ["Mo", "8a", 0.125, 0.125, 0.125], ["O", "32h", -0.0133, 0.267, 0.4833]], "relaxed_in": "r²SCAN", "starting_structure": "a calculated one from the Open Quantum Materials Database"}, "values": {"host_band_gap_eV": 2.54, "stable_charges": [0, -1], "further_charges_may_be_stable": true, "transition_levels": [{"charges": "0/-1", "above_valence_band_eV": null, "below_conduction_band_eV": null}], "formation_energy_with_fermi_level_at_valence_band_top_eV": {"0": null, "-1": 2.0}, "formation_energy_with_fermi_level_in_mid_gap_eV": 0.73, "growth_for_these_energies": {"favours_the_defect": "most", "chemical_potentials_from_elements_at_0_K_eV": {"Nb": -6.29, "Mo": -3.73}, "in_equilibrium_with": ["the phases into which the crystal would decompose, in its place", "elemental Cu", "solid CuMoO₄ from the Materials Project", "solid CuO from the Materials Project", "solid Nb₁₂MoO₃₃ (structure by analogy)"]}, "unpaired_electrons": {"0": 1, "-1": 0}}, "ground_state": {"method": "r²SCAN", "program": "our DFT code", "energy_above_hull_meV_per_atom": 52, "magnetic_order": "none"}, "notes_on_the_results": {"notes": ["Aligned by the mean electrostatic potential, HSE06's valence-band top lies 0.66 eV below r²SCAN's, and its conduction-band bottom 0.26 eV above r²SCAN's, whose gap is 1.62 eV with the supercell's settings. Unless it is said below, a deep level stays put while those edges move, so its depth changes by that edge's shift.", "The formation energies and levels are from single points in our DFT code with r²SCAN, at the same k-point, on the structures that VASP relaxed: the perfect cell's and the defect's at charges of +1, 0 and −1, and also as the trapped hole distorts it. The elements' energies are our DFT code's too, as the chemical potentials are. The structures, the spins, the orbitals that decide which states count and the relaxation that follows a capture are VASP's. So are r²SCAN's own gap and band edges above.", "At the level (0/−1) the hole is localised on and around one Cu (one with 2 O neighbours), though it is at the point of spreading. Its energy is taken from the orbital that it empties, in the distorted cell with that orbital filled, since r²SCAN would spread it out, and moves with the valence-band top from r²SCAN to HSE06. In our tests holes that spread this far over their neighbours came out 0.2 to 0.3 eV too deep in a cell of the usual size. It isn't known whether the defect can turn positive, since no starting structure put a second hole into the first one's distortion. It isn't clear whether one of its orbitals shifts with a band edge from r²SCAN to HSE06, which leaves its acceptor level (between 0.46 and 0.77 eV above the valence-band top) unsettled.", "At a charge of −1, it has 4 O at 1.87 Å, where Mo had 4 O at 1.78 Å. At a charge of 0 the defect has the localised hole. 30% of its orbital is on one Cu, with 12% on another Cu nearby. The first Cu's 2 bonds to O, of 1.82 Å, lengthen by 0.02 Å. The angle between those two bonds closes from 178° to 166°.", "These energies put the crystal 52 meV per atom above its competing phases of other formulas, so it is taken as level with them, which narrows the chemical potentials' range or fixes them.", "At a charge of 0 the defect can capture an electron from the conduction-band bottom, which frees 2.08 eV. Its luminescence isn't settled, since its level (0/−1) turns on whether one of its orbitals moves with a band edge, which is in doubt, so these numbers are only for information. The atoms then move, by 2.9 amu^½ Å in mass-weighted distance, and give 0.16 eV to phonons, so the emission peaks at 1.92 eV. Of that relaxation, 0.08 eV is the correction for the cell's size, mostly for the ions' polarisation beyond it. The motion and its forces are only those within the cell. By the forces that set off that motion, the phonons' mean energy is 43 meV, and so the Huang–Rhys factor is 3.8. That makes the band 0.20 eV wide at half its height in the cold, and 0.24 eV at 300 K. The two states' parabolas cross 5.6 eV up, which is the classical barrier to capture without light. Any error in HSE06's gap passes into these energies.", "These numbers aren't settled, and are only for information. With the Fermi level at the valence-band top, the formation energy came out at 1.54 eV at a charge of 0. Counted from the valence-band top, the runs put the level (0/−1) at 0.46 eV.", "O₂ is taken as no richer than at 1000 K and 1 bar, and all else is at 0 K. With the Fermi level less than 0.54 eV below the conduction-band bottom its energy is below zero, so it would form until it had pushed the Fermi level back. No growth is in equilibrium with so unstable a crystal. Its own atoms' chemical potentials are on average 0.05 eV higher than those that are used, and one element's may be many times that, which would shift the formation energies, but not the levels.", "The remaining notes are on the crystal's structure and ground state.", "The crystal's relaxation moved far from the starting structure."]}, "run_times": {"this_property": ["Our DFT code, r²SCAN single point, 6 runs: from 16 s (70 atoms, 1 k-point, charged cell) to 61 s (70 atoms, 1 k-point, spin-polarised) on 4 vCPUs (Intel Xeon), summing to 2.8 min.", "Our DFT code, HSE06 single point with band energies (14 atoms, 4×4×4 k-mesh, bands at 2 k-points): 68 s on 16 vCPUs (AMD EPYC).", "Our DFT code, r²SCAN single point with band energies (14 atoms, 5×5×5 k-mesh, bands at 4 k-points): 36 s on 4 vCPUs (AMD EPYC 7R43).", "Our DFT code, r²SCAN DFPT Γ-point phonons, permittivity and Born charges with their ground state (14 atoms, 75 k-points, further k-points of its own for the field's response): 2.5 min on 4 vCPUs (Intel Xeon 6975P-C).", "pydefect, finite-size charge corrections, 12 runs: 2 to 3 s each on 4 vCPUs, summing to 32 s.", "Our DFT code, r²SCAN single point with band energies (14 atoms, 5×5×5 k-mesh, bands at 15 k-points): 11 s on 4 vCPUs (Intel Xeon).", "Its runs, timed or not, include those on the perfect crystal, and any on an element, but not those behind its hull of competing phases."]}}